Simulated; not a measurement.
{"formula": "KHgAuS2", "space_group": "P2/c", "property": "relaxed structure and formation energy", "method": {"name": "r²SCAN+rVV10", "program": "dft"}, "notes": ["A learned potential took the relaxation's first steps, and DFT finished it. No distortion of lower symmetry was looked for, except any that an order of spins or orbitals brings, so the crystal may be unstable against one.", "The values with spin–orbit coupling rest on a further run, with no atom moved. All the others leave it out.", "The hull is built from a list of measured and predicted phases of these elements, in the same method. Most of those were relaxed by a learned potential and then loosely by DFT, which in a few left the potential's cell as it was.", "In our tests the cohesive energies of 22 transition metals missed by 0.4 eV per atom on average, and a compound carries its elements' errors in proportion.", "Our list of phases has no other structure of this formula, so none was compared.", "The gap in r²SCAN+rVV10 is typically 20 to 30% too narrow, by our tests."], "structure": {"cell": {"a": 6.721, "b": 5.405, "c": 7.324, "beta": 105.38}, "sites": [["K", "2e", 0, 0.3012, 0.25], ["Hg", "2f", 0.5, 0.9883, 0.25], ["Au", "2b", 0.5, 0.5, 0], ["S", "4g", 0.2535, 0.192, 0.9486]], "relaxed_in": "r²SCAN+rVV10", "before_relaxation": {"source": "a calculated one from the Alexandria database", "space_group": "P2/c", "cell": {"a": 6.752, "b": 5.75, "c": 7.459, "beta": 104.69}, "sites": [["K", "2e", 0, 0.2978, 0.25], ["Hg", "2f", 0.5, 0.9942, 0.25], ["Au", "2b", 0.5, 0.5, 0], ["S", "4g", 0.2648, 0.1966, 0.9508]]}}, "values": {"formation_energy_eV_per_atom": -0.585, "energy_above_hull_meV_per_atom": 33, "cohesive_energy_eV_per_atom": 2.91, "band_gap_eV": 1.8, "gap_is_direct": false, "least_direct_gap_eV": 2.21, "density_g_per_cm3": 6.48, "volume_Å3_per_atom": 25.66, "magnetic_order": "none", "formation_energy_with_spin_orbit_eV_per_atom": -0.58, "band_gap_with_spin_orbit_eV": 1.76, "least_direct_gap_with_spin_orbit_eV": 2.17, "dimensions_of_bonding": 3, "is_polar": false, "nearest_neighbours_Å": {"Au–S": 2.31, "Hg–S": 2.63, "K–S": 3.18}, "neighbours": {"K": "6 S (2 at 3.18, 2 at 3.29 and 2 at 3.35 Å) [KS₆ octahedron, angles 70 to 109°]", "Hg": "4 S (2 at 2.63 and 2 at 2.66 Å) and 4 Au (2 at 3.21 and 2 at 3.32 Å)", "Au": "2 S at 2.31 Å (180° apart) and 4 Hg (2 at 3.21 and 2 at 3.32 Å)", "S": "1 Au at 2.31 Å, 2 Hg at 2.63 and 2.66 Å and 3 K (1 at 3.18, 1 at 3.29 and 1 at 3.35 Å)"}, "shortest_distances_of_other_pairs_Å": {"K–Au": 3.54, "Au–Au": 3.66, "Hg–Hg": 3.66, "K–Hg": 3.76}, "lowest_mixture_of_other_formulas": [{"formula": "K2HgAu4S4", "space_group": "Ibam", "share_of_atoms": 0.55, "formation_energy_eV_per_atom": -0.551, "structure_is_by_analogy": true}, {"formula": "K2Hg3S4", "space_group": "Pbcn", "share_of_atoms": 0.45, "formation_energy_eV_per_atom": -0.7, "structure_is_from": "the Materials Project"}], "energy_above_that_mixture_meV_per_atom": 33}, "notes_on_the_results": {"notes": ["Through its 4 S, Hg shares edges with 2 Hg. That count leaves out K and Au.", "The formation energy is relative to bcc K, solid Hg, fcc Au and orthorhombic S₈.", "No moments survive from a start with parallel spins.", "The band gap is indirect, from the zone-boundary point k = (0.5, 0.5, 0) to a point near k = (0, 0.14, 0). The least direct gap lies at a point near k = (0.44, 0.5, −0.28). Here k is in the reciprocal axes of the conventional cell."], "on_the_method": {"known_error": "On compounds with a large volume per atom in our tests, it missed measured formation enthalpies by 0.06 eV per atom and volumes by 1.7% on average. Its competing phases and elements may have used any of our builds. Put on one zero, their energies agreed within 0.13 meV per atom in nine of ten, but about one magnetic run in fifty ended in another state."}}, "run_times": {"relaxation_and_ground_state": ["The learned potential PET-MAD, first guess at the structure, which DFT may not use (10 atoms): 11 s on 4 vCPUs (AMD EPYC).", "r²SCAN+rVV10 single point, 2 runs (10 atoms): 9 s (24 k-points) and 18 s (36 k-points, spin-polarised) on 4 vCPUs (Intel Xeon).", "r²SCAN+rVV10 single point (10 atoms, 150 k-points): 7 s on 16 vCPUs (Intel Xeon).", "r²SCAN+rVV10 relaxation (10 atoms, 36 k-points, 6 steps): 9 s on 16 vCPUs (Intel Xeon).", "r²SCAN+rVV10 single point with band energies, 2 runs (10 atoms, 40 k-points): 5 s (bands at 67 k-points) and 9 s (bands at 48 k-points) on 16 vCPUs.", "r²SCAN+rVV10 single point with band energies (10 atoms, 40 k-points, bands at 35 k-points): 30 s on 4 vCPUs (Intel Xeon).", "r²SCAN+rVV10+SOC single point with band energies (10 atoms, 24 k-points, bands at 15 k-points): 9 s on 16 vCPUs (Intel Xeon).", "Together these used 15 vCPU-minutes."]}}